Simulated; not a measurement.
{"formula": "Sc2HfNi3", "space_group": "Cmmm", "property": "orbital make-up of the electronic states", "method": {"name": "r²SCAN, with Löwdin's projections of the states", "program": "our DFT code", "known_error": "In our tests on 61 crystals, our DFT code and VASP agreed within 0.05 eV on a centre and 1 point on a share nine times in ten, but another choice of orbitals often changes a share by 10 to 60% of itself, and typically moves a centre by 0.1 eV, or by 0.3 for an early metal's d and 0.7 for a metal's p."}, "notes": ["Our DFT code projects the states on free atoms' orbitals, made orthogonal by Löwdin's method, and our own script averages over energy, so counts and shares are approximate.", "A shell's centre is the mean energy of the middle 80% of its filled states, over all its element's atoms, and its marks are the means around their 10% and 90% points. Its count includes its share of the bonds, so a formally empty shell has one too.", "Energies are from the Fermi level, and states are counted down to −12 eV, or −17 for Sc 3d and Hf 5d. A shell may have gaps between its marks, so its centre is a mean and needn't be a level. Weight in a distant band can pull a mark far out, and the centre too.", "Densities of states are of both spins, and are converged to about 5%, except beside narrow peaks and in dips. Those at the Fermi level are averaged over about 0.1 eV, so beside a steep edge they take in its tail.", "The rest of the states lies in shells that aren't named, such as most elements' outer s, or in no orbital, as between the atoms. Most metals' empty p shells aren't projected on, so their neighbours' counts and shares take in part of that weight.", "The d shell of Sc is wide enough to take in part of the neighbours' states, so its weight in the filled states and at the Fermi level can be too high.", "These states are calculated without spin–orbit coupling, which would split Hf 5d."], "structure": {"cell": {"a": 4.436, "b": 13.58, "c": 3.14}, "sites": [["Sc", "4i", 0, 0.3305, 0], ["Hf", "2a", 0, 0, 0], ["Ni", "2c", 0.5, 0, 0.5], ["Ni", "4j", 0, 0.1545, 0.5]], "relaxed_in": "r²SCAN", "starting_structure": "a calculated one from the Alexandria database"}, "values": {"filled_shells": {"Sc 3d": {"electrons_per_atom": 1.9, "centre_eV": -2.2, "lower_mark_eV": -3.9, "upper_mark_eV": -0.4}, "Hf 5d": {"electrons_per_atom": 3.2, "centre_eV": -2.77, "lower_mark_eV": -4.3, "upper_mark_eV": -0.6}, "Ni 3d": {"electrons_per_atom": 8.8, "centre_eV": -2.21, "lower_mark_eV": -3.1, "upper_mark_eV": -1.2}}, "states_at_the_fermi_level_per_eV_per_atom": 0.73, "mean_states_per_eV_per_atom_in_ranges_from_the_fermi_level": {"−1.5 to 0 eV": 0.65, "−0.3 to 0 eV": 0.71, "0 to 0.3 eV": 0.67, "0 to 1.5 eV": 0.91}, "shares_at_the_fermi_level_percent": {"Ni 3d": 34, "Sc 3d": 28, "Hf 5d": 15, "the rest": 22}, "states_at_the_fermi_level_per_eV_per_atom_of_its_element": {"Sc 3d": 0.61, "Hf 5d": 0.67, "Ni 3d": 0.5}}, "ground_state": {"method": "r²SCAN", "program": "our DFT code", "energy_above_hull_meV_per_atom": 21, "magnetic_order": "none"}, "notes_on_the_results": {"notes": ["Within 1.5 eV of the Fermi level the density of states, per eV and atom and averaged over about 0.1 eV, is highest (1.71) at +1.00 eV. It stays above half of that from +0.58 to +1.23 eV. Within 1.5 eV of the Fermi level it is lowest (0.24) at +1.40 eV."]}, "run_times": {"this_property": ["Our DFT code, r²SCAN single point with density of states (6 atoms, 891 k-points, 5,376-point k-mesh for the density of states): 24 s on 16 vCPUs (AMD EPYC)."]}}